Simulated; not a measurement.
{"formula": "CuCoFeF6", "space_group": "P4_2nm", "property": "refractive index and optical absorption", "method": {"name": "r²SCAN+U by independent particles, moved to HSE06's gap, without excitons, local fields, phonons or spin–orbit coupling", "program": "dft", "known_error": "We have no test on magnets, and in our tests on 54 other crystals with direct gaps over 1.2 eV, it missed the refractive index measured below the gap by 3% on average."}, "notes": ["HSE06 can hold up moments and open a false gap in a compound that is really a metal, as many with one d electron or a mixed valence are.", "The onsets share the error of HSE06's gap. In our tests on 44 magnetic insulators of 3d metals, HSE06 missed the measured gap, mostly an edge of absorption, by 0.7 eV on average, and was usually too wide.", "Coordinates of k are in the reciprocal axes of the conventional cell.", "The remaining notes are on the crystal's structure and ground state.", "r²SCAN+U can choose the wrong magnetic order, or give one to a crystal that really has none."], "caution": "Some of these results are doubtful; see the notes after them.", "values": {"refractive_index_at_long_wavelengths": 2.01, "electronic_permittivity": 4.02, "refractive_index_at_589_nm": 1.0, "refractive_index_at_589_nm_by_polarisation": {"across c": 1.1, "along c": 0.76}, "birefringence_at_long_wavelengths": 0.201, "birefringence_at_589_nm": 0.336, "abbe_number": null, "onset_of_direct_absorption_at_1_per_μm_eV": 1.32, "onset_above_band_gap_eV": 0.01, "onset_of_direct_absorption_at_10_per_μm_eV": 1.34, "direct_absorption_at_589_nm_per_μm": 2.1, "efficiency_of_an_ideal_solar_cell_0.5_μm_thick_by_direct_absorption_percent": 21.6}, "structure": {"cell": {"a": 4.631, "c": 9.775}, "sites": [["Cu", "2a", 0, 0, 0], ["Co", "2a", 0, 0, 0.3337], ["Fe", "2a", 0, 0, 0.6667], ["F", "4c", 0.1983, 0.1983, 0.1699], ["F", "4c", 0.2036, 0.2036, 0.4985], ["F", "4c", 0.1984, 0.1984, 0.8316]], "relaxed_in": "r²SCAN+U (U = 2.3 eV on Co and 2.5 eV on Fe)", "starting_structure": "a calculated one from the Alexandria database"}, "ground_state": {"method": "r²SCAN+U", "program": "dft", "energy_above_hull_meV_per_atom": 27, "magnetic_order": "ferrimagnetic", "kind_of_order_is_decided_in_this_method": false}, "notes_on_the_results": {"notes": ["Every transition is moved up by 0.99 eV, which makes the least direct gap 1.32 eV, as in HSE06. That is also its band gap.", "The transition across r²SCAN+U's least direct gap, at a point near k = (0.46, 0.38, 0.5), is weak: its Kane energy 2|p|²/m is 0.05 eV, as a mean over polarisations (0.01 across c and 0.11 along c). No transition at that point up to 3.0 eV higher has a mean Kane energy of 1 eV. But absorption is strong just above that gap, so the transition across the least direct gap doesn't describe the edge.", "Up to 8 eV, the mean ε₂, smoothed by 0.1 eV, has 5 peaks, of which the lowest in energy and the most prominent are 11 at 1.5 eV, 0.37 at 3.6 eV, 0.45 at 4.3 eV and 1.2 at 7.0 eV.", "Light of 589 nm lies above the direct gap, so the index there is the real part of a complex one, which we haven't tested and which can change fast with the wavelength. The mean index rises by 1.3369 from 656 to 486 nm, for an Abbe number of 0.0, which doesn't count, since the crystal absorbs at or near those wavelengths.", "Sunlight (AM1.5G) offers 35.5 mA/cm² above the band gap of 1.32 eV, of which a film 500 nm thick on a mirror, with no reflection at its front, absorbs 23.3. With only the radiative loss of a perfect absorber with that gap, a film's efficiency would be 21.6%. That is as uncertain as the absorption near the edge.", "The shift exceeds the gap that it corrects, so the strength of the absorption near the edge is uncertain. Where that absorption is strong, the index is uncertain too, even at long wavelengths. In a magnet one shift for all transitions is crude, and those within an ion's own shell, which colour many such crystals, are missing.", "The remaining notes are on the crystal's structure and ground state.", "The magnetic order is undecided, since the lowest states are too close to rank with confidence.", "The crystal has moments on Cu, which has no U, and in our tests on such compounds so narrow a gap in r²SCAN+U was typically a seventh of HSE06's."]}, "run_times": {"this_property": ["HSE06 single point with band energies (18 atoms, 75 k-points, bands at 7 k-points, spin-polarised): 60 s on 16 vCPUs (AMD EPYC).", "r²SCAN+U single point with independent-particle optics (18 atoms, 200 k-points, 165 bands, k·p interpolation between the k-points, spin-polarised): 2.9 min on 4 vCPUs (AMD EPYC).", "r²SCAN+U single point with independent-particle optics (18 atoms, 200 k-points, 1 k-point for the optics, 41 empty bands, spin-polarised): 40 s on 16 vCPUs (AMD EPYC).", "Together these used 38 vCPU-minutes."]}}